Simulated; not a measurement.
{"formula": "Bi6AtO12", "space_group": "R-3", "property": "electric field gradients and quadrupole couplings", "method": {"name": "r²SCAN+rVV10", "program": "dft", "known_error": "In our tests on 74 crystals, none a known magnet or with a U, 83 quadrupole couplings lay typically 10% from the measured ones, but small ones can be far off, and in four salts with nearly degenerate d orbitals Fe's Mössbauer splittings were mostly 1.6 to 3 times too large."}, "notes": ["The gradients are for atoms at rest. Vzz is the tensor's principal value of largest size. A coupling is the size of eQVzz/h, for the isotope's tabulated quadrupole moment Q (Stone, IAEA, INDC(NDS)-0833, 2021, and for Bi arXiv:2503.19488). A site's number counts its element's sites in the structure's order. The gradients are calculated with harder PAW data than usual, which can change the gradients at elements other than Bi by about a tenth.", "Spin–orbit coupling is left out, which can move the gradients at and beside Bi and At. In our tests it moved some heavy elements' by next to nothing, and Bi's in Bi₂Se₃ by over half.", "The gradients are those of the magnetic state, whose order, uneven filling of the orbitals or slight distortion can give a site a gradient or an asymmetry that the structure's symmetry forbids. Where it makes a site's atoms differ, the largest is given. An NQR line leaves out the hyperfine field of that order, which would split it.", "The remaining notes are on the crystal's structure and ground state.", "Nearly all the compounds of At from which the hull is built are copies of like elements' compounds, so a missing competing phase is likelier than usual.", "Spin–orbit coupling, left out unless a result names it, is strong in At. In our r²SCAN tests it raised four astatides' formation energies by 0.2 eV per At atom, lowered KAtF₄'s by as much, and narrowed the astatides' gaps by up to 0.9 eV.", "r²SCAN+rVV10 can choose the wrong magnetic order, or give one to a crystal that really has none."], "caution": "Some of these results are doubtful; see the notes after them.", "structure": {"cell": {"a": 10.498, "c": 9.5}, "sites": [["Bi", "18f", 0.0442, 0.2385, 0.6524], ["At", "3a", 0, 0, 0], ["O", "18f", 0.0372, 0.2002, 0.3895], ["O", "18f", 0.0407, 0.1829, 0.8787]], "relaxed_in": "r²SCAN+rVV10", "starting_structure": "a guess, made by putting other elements into another crystal's structure, with its cell estimated from like compounds, by learned potentials and a fit to DFT's volumes"}, "values": {"sites": {"Bi": {"Vzz_1e21_V_per_m2": -21.6, "asymmetry": 0.68, "Vzz_axis": "at right angles to c", "isotope": "209Bi", "quadrupole_coupling_size_MHz": 220, "highest_NQR_line_MHz": 35.3}, "At": {"Vzz_1e21_V_per_m2": -1.33, "asymmetry": 0.0}, "O1": {"Vzz_1e21_V_per_m2": -5.71, "asymmetry": 0.85, "isotope": "17O", "quadrupole_coupling_size_MHz": 3.54, "highest_NQR_line_MHz": 0.959}, "O2": {"Vzz_1e21_V_per_m2": 10.6, "asymmetry": 0.38, "isotope": "17O", "quadrupole_coupling_size_MHz": 6.58, "highest_NQR_line_MHz": 1.92}}}, "ground_state": {"method": "r²SCAN+rVV10", "program": "dft", "energy_above_hull_meV_per_atom": 42, "magnetic_order": "ferromagnetic", "kind_of_order_is_decided_in_this_method": false}, "notes_on_the_results": {"notes": ["By Löwdin's projections, Bi's p orbital along the axis of Vzz holds 0.62 electrons, and the two across it 0.52 each on average. These counts move charge from anions to cations, so they compare only between sites with like neighbours, and to about 0.03 electron. In our tests an imbalance of under 0.2 electron followed the gradient poorly.", "Where the asymmetry is near 1, Vzz's sign and axis say little.", "The remaining notes are on the crystal's structure and ground state.", "The magnetic order is undecided, since a rougher run with opposed spins, which are slight within the atomic spheres, ended near or below parallel spins and wasn't followed up.", "In r²SCAN+rVV10, a gap as narrow as this crystal's is often half the real one, or less."]}, "run_times": {"this_property": ["r²SCAN+rVV10 single point with electric field gradients (19 atoms, 144 k-points, spin-polarised, 800 eV cutoff): 1.7 min on 16 vCPUs (Intel Xeon).", "r²SCAN+rVV10 single point (19 atoms, 144 k-points, spin-polarised): 55 s on 16 vCPUs (Intel Xeon).", "Together these used 42 vCPU-minutes."]}}